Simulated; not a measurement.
{"formula": "TaNb5Sb2", "space_group": "P-4m2", "property": "surface energy and work function", "of": {"face": "(1 0 1)", "terminations": ["TaNb, with 2 Nb at 0.94 Å beneath it as cut", "2 Sb, with 2 Nb at 0.94 Å beneath it as cut"]}, "method": {"name": "r²SCAN on a slab", "program": "dft", "known_error": "In our r²SCAN tests, work functions were 0.2 eV too low on average and up to 0.7 (37 faces of 16 crystals), and five elements' mean surface energies within 21% of measurement; compounds' are untested."}, "notes": ["The surface stress is rough: in our test on one face of a metal, it went from 0.8 to 1.9 N/m with the mesh and the thickness.", "The cut breaks 22.8 Nb–Sb (2.95 to 2.96 Å), 17.8 Nb–Nb (2.64 to 3.25 Å), 7.6 Ta–Nb (2.64 to 3.23 Å) and 7.6 Ta–Sb (2.95 Å) bonds per nm², for the two new faces together.", "The slab's two sides differ, so its energy and stress are their means, and any pair of numbers is in the order of the terminations.", "The slab is bare and stoichiometric. A learned potential (PET-OMat) chose its cut and starting positions, from which r²SCAN relaxed it, with its middle held. A reconstruction may have been missed, and no other thickness was tried.", "The values leave out spin–orbit coupling."], "values": {"mean_surface_energy_J_per_m2": 2.09, "work_function_eV": [3.64, 4.39], "mean_tensile_surface_stress_averaged_over_directions_N_per_m": 2.8, "outer_atoms_move_out_from_slab_middle_A": [{"Nb": -0.15, "Ta": -0.17}, {"Sb": -0.09}]}, "structure": {"cell": {"a": 5.274, "c": 5.288}, "sites": [["Ta", "1a", 0, 0, 0], ["Nb", "1d", 0, 0, 0.5], ["Nb", "4k", 0.2496, 0.5, 0.2487], ["Sb", "2g", 0, 0.5, 0.7493]], "relaxed_in": "r²SCAN", "starting_structure": "a calculated one from the Open Quantum Materials Database", "slab": {"atoms": 24, "thickness_A": 11.2, "surface_cell": {"a": 5.27, "b": 7.47, "gamma": 90.0}}}, "ground_state": {"method": "r²SCAN", "program": "dft", "energy_above_hull_meV_per_atom": 1, "magnetic_order": "none"}, "notes_on_the_results": {"notes": ["Another cut of this face gives 2.07 J/m², as the mean of its two sides."]}, "run_times": {"this_property": ["The learned potential PET-OMat, first guess at the structure, which DFT may not use (8 atoms): 11 s on 4 vCPUs (AMD EPYC).", "The learned potential PET-OMat, screening and relaxations of candidate slabs, 4 runs (at most 112 atoms): from 41 s (1 face) to 3.3 min (12 faces) on 16 vCPUs (AMD EPYC), summing to 5.7 min.", "r²SCAN relaxation in a fixed cell, 6 runs (cell with vacuum): from 35 s (24 atoms, 35 k-points, 6 steps) to 2.7 min (48 atoms, 25 k-points, 7 steps) on 16 vCPUs (Intel Xeon), summing to 7.8 min.", "r²SCAN single point, 8 runs: from 47 s (16 atoms, 832 k-points) to 3.0 min (48 atoms, 64 k-points, cell with vacuum) on 16 vCPUs (Intel Xeon), summing to 10 min.", "r²SCAN single point, 3 runs (8 atoms): from 57 s (1,573 k-points) to 2.6 min (1,584 k-points) on 4 vCPUs (Intel Xeon), summing to 5.1 min.", "Together these used 6.7 vCPU-hours.", "These runs were for 6 cuts of its faces together."]}}